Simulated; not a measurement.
{"material": "amorphous Zr₂Al₂O₇", "defect": "interstitial Br", "method": "These results are calculated by density functional theory, in the hybrid HSE06 unless a key names another functional. The film is modelled by 6 periodic cells, with no surface, which were chosen from 8 for a low energy and a wide gap. First the learned potential PET-MAD-S 1.6 quenched them from the melt at about 60 K/ps, with springs to keep hot anions from pairing. r²SCAN then aged each by keeping whichever of over 100 local disturbances lowered it, and r²SCAN+rVV10 relaxed it to zero stress. Plain r²SCAN then relaxed its atoms once more. Each site is a random hollow of a cell. The film only relaxes about the defect, and isn't melted or annealed with it, so an impurity that was there during growth may be bonded otherwise. The search can move the defect by a bond or more, and to another place at each charge. Our plane-wave PAW DFT code relaxed each charge at fixed volume and spin, first in r²SCAN (500 eV) from distorted starts and from the neighbouring charges' structures, and then in HSE06 (450 eV) from the best of those, at Γ. Spin–orbit coupling and zero-point motion are left out. Charged cells have Kumagai and Oba's correction, and vertical levels that of Gake et al., both in our own code, with the film's dielectric constants from perturbation theory in r²SCAN, at Γ in one to three of its cells.", "known_error": "In our tests, mostly on vacancies, H and main-group guests in oxides and nitrides, a site's thermodynamic level in HSE06 moved by 0.05 eV in VASP at the same structures (root mean square), by 0.2 in a cell four times as large, and by 0.2 with 60% more starts, which moved a mean of six sites by 0.1. Most hardly moved, and a few by 1 eV or more. Those starts moved HSE06's vertical levels by 0.4 eV, and formation energies in both HSE06 and r²SCAN by 0.2, apart from two sites in Si₃N₄. Where we compared them, HSE06's gaps of such cells lay from about 1.5 eV under measured ones (SiO₂ and AlN) to about 1 over (Nb₂O₅), so whether a level near an edge is in a real film's gap isn't settled.", "check_against_measurements": "In HSE06, eleven vertical levels in amorphous oxides were 0.9 eV from measured absorption, photoemission and detrapping energies (root mean square), which misses our bar of 0.6, though an absorption also has the attraction that these leave out. The error in a change was 1.2 eV, against 2.1 for predicting none. HSE06's thermodynamic levels in two silicate glasses failed against redox potentials in melts: under 80% of pairs were in order, and changes were worse than predicting none. A melt compensates each charge and these cells don't, and the errors follow the defect's charge, by about 1 eV for each unit.", "definitions": "A level is the Fermi level at which two relaxed charges are equal in energy, whatever barrier lies between them. A vertical level keeps the atoms of its first charge, and has no attraction between electron and hole. Each method's edges are its own highest filled and lowest empty levels of the same cell with nothing added. They can be tail states, and they and the film's own traps can lie on the miscoordinated atoms that a fast quench leaves. U is the level at which a charge gains an electron less that at which it loses one. It is given only at sites where every carrier is on or beside the defect, so its mean needn't be the difference of the mean levels. A carrier counts as spread if under about half of it lies in a sphere of 15 atoms' volume. So small a cell can't hold a shallow, hydrogen-like state. A state with no unpaired electron is spin-restricted. Each method has its own state of each charge, which is the lowest that it found, except that one with a spread carrier has to be 0.7 eV lower to count, and one with a carrier trapped elsewhere 0.5 eV. Charges that weren't tried can be lower, as the film itself can trap further carriers. A bond is any contact within 0.45 Å of the covalent radii's sum that no third atom bridges at over 80°. Formation energies have the Fermi level at the method's own valence edge, and exchange atoms with solid Br₂. They leave out what the glass itself gained, where undoing the defect shows a gain.", "charges_tried": ["+1", "0", "−1"], "sites": 6, "levels": [{"charges": "+1/0", "above_valence_edge_in_hse06_ev": {"mean": 2.24, "standard_deviation": 0.35, "sites": 6}, "below_conduction_edge_in_hse06_ev": {"mean": 3.04, "standard_deviation": 0.34, "sites": 6}, "above_valence_edge_by_site_in_hse06_ev": [2.72, 1.96, 2.13, 2.61, 1.88, 2.12], "above_valence_edge_in_r2scan_ev": {"mean": 1.32, "standard_deviation": 0.32, "sites": 6}}, {"charges": "0/−1", "above_valence_edge_in_hse06_ev": {"mean": 1.6, "standard_deviation": 0.36, "sites": 6}, "below_conduction_edge_in_hse06_ev": {"mean": 3.67, "standard_deviation": 0.16, "sites": 6}, "above_valence_edge_by_site_in_hse06_ev": [2.06, 1.74, 1.2, 1.65, 1.15, 1.82], "above_valence_edge_in_r2scan_ev": {"mean": 0.87, "standard_deviation": 0.3, "sites": 6}}, {"charges": "+1/−1", "above_valence_edge_in_hse06_ev": {"mean": 1.92, "standard_deviation": 0.32, "sites": 6}, "below_conduction_edge_in_hse06_ev": {"mean": 3.35, "standard_deviation": 0.21, "sites": 6}, "above_valence_edge_by_site_in_hse06_ev": [2.39, 1.85, 1.67, 2.13, 1.51, 1.97], "above_valence_edge_in_r2scan_ev": {"mean": 1.1, "standard_deviation": 0.28, "sites": 6}}], "vertical_levels": [{"from_charge": "+1", "to_charge": "0", "above_valence_edge_in_hse06_ev": {"mean": 4.7, "standard_deviation": 0.4, "sites": 4}, "below_conduction_edge_in_hse06_ev": {"mean": 0.65, "standard_deviation": 0.42, "sites": 4}, "above_valence_edge_by_site_in_hse06_ev": [5.19, 4.22, null, null, 4.65, 4.72], "notes_on_hse06": ["At 2 of the 6 sites there is no value, as a carrier lay away from the defect, the orbital nearest the gap wasn't the defect's, the changed state wasn't found on it, or a calculation failed. The mean leaves such sites out."]}, {"from_charge": "0", "to_charge": "+1", "above_valence_edge_in_hse06_ev": {"mean": 0.07, "standard_deviation": 0.24, "sites": 6}, "below_conduction_edge_in_hse06_ev": {"mean": 5.2, "standard_deviation": 0.23, "sites": 6}, "above_valence_edge_by_site_in_hse06_ev": [0.26, 0.18, -0.14, 0.39, -0.21, -0.03], "notes_on_hse06": ["At 3 of the 6 sites it lies within the valence band."]}, {"from_charge": "0", "to_charge": "−1", "above_valence_edge_in_hse06_ev": {"mean": 3.37, "standard_deviation": 0.35, "sites": 6}, "below_conduction_edge_in_hse06_ev": {"mean": 1.91, "standard_deviation": 0.29, "sites": 6}, "above_valence_edge_by_site_in_hse06_ev": [3.58, 3.18, 3.05, 3.73, 2.95, 3.71]}, {"from_charge": "−1", "to_charge": "0", "above_valence_edge_in_hse06_ev": {"mean": 0.3, "standard_deviation": 0.36, "sites": 3}, "below_conduction_edge_in_hse06_ev": {"mean": 4.99, "standard_deviation": 0.13, "sites": 3}, "above_valence_edge_by_site_in_hse06_ev": [null, 0.61, null, null, -0.1, 0.39], "notes_on_hse06": ["At 3 of the 6 sites there is no value, as a carrier lay away from the defect, the orbital nearest the gap wasn't the defect's, the changed state wasn't found on it, or a calculation failed. The mean leaves such sites out.", "At 1 of the 6 sites it lies within the valence band."]}], "u_by_charge_in_hse06_ev": {"0": {"mean": -0.63, "standard_deviation": 0.31, "sites": 6}}, "states_in_hse06": [{"charge": "+1", "sites_by_where_its_carriers_lie": {"on or beside the defect": 6}, "sites_where_it_is_the_lowest_of_the_charges_tried_somewhere_in_the_gap": 6, "sites_by_unpaired_electrons": {"0": 6}, "sites_with_a_new_bond_between_anions": {"Br–O": 6}, "bonds_of_the_added_Br": {"O": {"mean_number": 1.3, "mean_length_angstrom": 1.91}, "Zr": {"mean_number": 1.0, "mean_length_angstrom": 2.86}, "Al": {"mean_number": 0.3, "mean_length_angstrom": 2.65}}, "formation_energy_in_r2scan_ev": {"mean": 1.79, "standard_deviation": 0.5, "sites": 6}}, {"charge": "0", "sites_by_where_its_carriers_lie": {"on or beside the defect": 6}, "sites_where_it_is_the_lowest_of_the_charges_tried_somewhere_in_the_gap": 0, "sites_by_unpaired_electrons": {"1": 6}, "sites_by_element_with_most_spin": {"O": 4, "Br": 2}, "spin_on_the_added_Br_where_the_state_has_unpaired_electrons": {"mean": 0.42, "standard_deviation": 0.03, "sites": 6}, "bonds_of_the_added_Br": {"Zr": {"mean_number": 1.7, "mean_length_angstrom": 2.77}, "O": {"mean_number": 0.8, "mean_length_angstrom": 2.26}, "Al": {"mean_number": 0.8, "mean_length_angstrom": 2.6}}, "formation_energy_in_r2scan_ev": {"mean": 3.11, "standard_deviation": 0.37, "sites": 6}}, {"charge": "−1", "sites_where_it_is_the_lowest_of_the_charges_tried_somewhere_in_the_gap": 6, "sites_by_unpaired_electrons": {"0": 6}, "bonds_of_the_added_Br": {"Zr": {"mean_number": 2.0, "mean_length_angstrom": 2.85}, "Al": {"mean_number": 1.2, "mean_length_angstrom": 2.58}}, "formation_energy_in_r2scan_ev": {"mean": 3.98, "standard_deviation": 0.44, "sites": 6}}], "film": {"cells": 6, "atoms_in_a_cell": {"Al": 20, "O": 70, "Zr": 20}, "atoms_of_all_its_cells_by_number_of_bonds_in_r2scan": {"Al": {"4": 47, "5": 56, "6": 17}, "O": {"2": 7, "3": 295, "4": 111, "5": 7}, "Zr": {"5": 6, "6": 38, "7": 58, "8": 18}}, "density_in_r2scan_rvv10_g_per_cm3": 4.6, "static_dielectric_constant_in_r2scan": 15.85, "electronic_dielectric_constant_in_r2scan": 3.96, "gap_in_hse06_ev": 5.27, "gap_in_r2scan_ev": 4.08, "cells_found_to_trap_one_hole_stably_with_nothing_added_in_hse06": "6 of 6", "level_of_that_hole_above_valence_edge_in_hse06_ev": {"mean": 0.92, "standard_deviation": 0.11, "sites": 6}, "cells_found_to_trap_one_electron_stably_with_nothing_added_in_hse06": "6 of 6", "level_of_that_electron_above_valence_edge_in_hse06_ev": {"mean": 4.69, "standard_deviation": 0.18, "sites": 6}}, "run_times": ["a batch of r²SCAN relaxations in our DFT code, 107 runs (110 to 111 atoms): 10 to 492 s each on 16 vCPUs (AMD EPYC).", "a batch of HSE06 relaxations in our DFT code, 31 runs (110 to 111 atoms): 36 to 275 s each on 16 vCPUs (AMD EPYC).", "a batch of HSE06 single points in our DFT code, 6 runs (111 atoms): 73 to 214 s each on 16 vCPUs (AMD EPYC)."]}